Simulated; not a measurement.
{"formula": "Ho3Co11B4", "space_group": "P6/mmm", "property": "electric field gradients and quadrupole couplings", "method": {"name": "r²SCAN", "program": "our DFT code", "known_error": "In our tests on 74 crystals, none a known magnet or with a U, 83 quadrupole couplings lay typically 10% from the measured ones, but small ones can be far off, and in four salts with nearly degenerate d orbitals Fe's Mössbauer splittings were mostly 1.6 to 3 times too large."}, "notes": ["The gradients are for atoms at rest. Vzz is the tensor's principal value of largest size. A coupling is the size of eQVzz/h, for the isotope's tabulated quadrupole moment Q (Stone, IAEA, INDC(NDS)-0833, 2021). A site's number counts its element's sites in the structure's order.", "The gradients are those of the magnetic state, whose order, uneven filling of the orbitals or slight distortion can give a site a gradient or an asymmetry that the structure's symmetry forbids. Where it makes a site's atoms differ, the largest is given. An NQR line leaves out the hyperfine field of that order, which would split it.", "In our tests on five metals of lanthanides with 4f in the core, each relaxed in both codes, our DFT code's and VASP's gradients at atoms other than the lanthanide and Pt differed by up to a quarter, and small ones and their asymmetries by more.", "Any hyperfine field from the 4f moments of Ho is left out.", "The remaining notes are on the crystal's structure and ground state.", "Ho is calculated as trivalent, with its 4f electrons held in the core, so their moment and levels are left out. Its PAW file is pslibrary's, regenerated with an added f projector that was set by agreement with VASP.", "r²SCAN puts the magnetic metals Cr, Fe and Co too low in energy beside many of their compounds, so one that has been made can seem unstable, most of all where that element is among its competing phases.", "r²SCAN can give a metal moments that are too large, or that the real one lacks, and can choose the wrong order."], "caution": "Some of these results are doubtful; see the notes after them.", "structure": {"cell": {"a": 5.007, "c": 9.66}, "sites": [["Ho", "1a", 0, 0, 0], ["Ho", "2e", 0, 0, 0.3444], ["Co", "2c", "1/3", "2/3", 0], ["Co", "3g", 0.5, 0, 0.5], ["Co", "6i", 0.5, 0, 0.1996], ["B", "4h", "1/3", "2/3", 0.3519]], "relaxed_in": "r²SCAN", "starting_structure": "a calculated one from the Materials Project"}, "values": {"sites": {"Ho1": {"Vzz_1e21_V_per_m2": null}, "Ho2": {"Vzz_1e21_V_per_m2": null}, "Co1": {"Vzz_1e21_V_per_m2": -4.83, "asymmetry": 0.0, "isotope": "59Co", "quadrupole_coupling_size_MHz": 49.0, "highest_NQR_line_MHz": 10.5}, "Co2": {"Vzz_1e21_V_per_m2": 2.68, "asymmetry": 0.71, "isotope": "59Co", "quadrupole_coupling_size_MHz": 27.2, "highest_NQR_line_MHz": 5.51}, "Co3": {"Vzz_1e21_V_per_m2": 0.93, "asymmetry": 0.49, "isotope": "59Co", "quadrupole_coupling_size_MHz": 9.42, "highest_NQR_line_MHz": 1.97}, "B": {"Vzz_1e21_V_per_m2": -0.28, "asymmetry": 0.0, "Vzz_axis": "along c", "isotope": "11B", "quadrupole_coupling_size_MHz": 0.274, "highest_NQR_line_MHz": 0.137}}}, "ground_state": {"method": "r²SCAN", "program": "our DFT code", "energy_above_hull_meV_per_atom": 33, "magnetic_order_without_4f_moments": "ferromagnetic", "kind_of_order_is_decided_in_this_method": false}, "notes_on_the_results": {"notes": ["In 10²¹ V/m², Vzz comes out as +11.5 (asymmetry 0.00) at Ho1 and +20.7 (asymmetry 0.00) at Ho2. That isn't given as a value, since the 4f electrons are frozen as a round shell, which leaves out their own gradient.", "By Löwdin's projections, B's p orbital along the axis of Vzz holds 0.96 electrons, and the two across it 0.92 each on average. These counts move charge from anions to cations, so they compare only between sites with like neighbours, and to about 0.03 electron. In our tests an imbalance of under 0.2 electron followed the gradient poorly.", "At Co1, Co2 and Co3, a coarser mesh of k-points may change the gradient by up to a quarter, or by 0.04 × 10²¹ V/m² where it is small.", "The remaining notes are on the crystal's structure and ground state.", "The magnetic order is undecided, since the lowest states are too close to rank with confidence."]}, "run_times": {"this_property": ["Our DFT code, r²SCAN single point with electric field gradients, 2 runs (18 atoms, spin-polarised): 36 s (500 k-points) and 67 s (1,183 k-points) on 16 vCPUs (AMD EPYC).", "Our DFT code, r²SCAN single point (18 atoms, 600 k-points, spin-polarised): 51 s on 16 vCPUs (AMD EPYC).", "Together these used 41 vCPU-minutes."]}}